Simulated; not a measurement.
{"formula": "C4H5AgN4S2", "space_group": "P-1", "property": "relaxed structure and formation energy", "method": {"name": "r²SCAN+rVV10", "program": "dft", "known_error": "On molecular and organic crystals with hydrogen in our tests, none with a Hubbard U, it put 14 formation energies 0.1 eV per atom below their measured enthalpies, and made volumes 5% too small, on average. Its competing phases and elements may have used any of our builds. Put on one zero, their energies agreed within 0.13 meV per atom in nine of ten, but about one magnetic run in fifty ended in another state."}, "notes": ["The hull is built from a list of measured and predicted phases of these elements, in the same method. Most of those were relaxed by a learned potential and then loosely by DFT, which in a few left the potential's cell as it was.", "In our tests the cohesive energies of 22 transition metals missed by 0.4 eV per atom on average, and a compound carries its elements' errors in proportion.", "The formation energy leaves out zero-point energy, which matters with so much hydrogen, and in our tests those of compounds rich in N–H bonds lay 0.06 to 0.19 eV per atom below their measured enthalpies.", "An organic compound can lie far above the hull and still keep, since its bonds change only over high barriers.", "The groups are judged by their atoms' distances, and leave out bonds to metals.", "A label such as C1 counts that element's sites, in the structure's order.", "The formation energy is relative to fcc Ag, graphite, N₂ molecules, H₂ molecules and orthorhombic S₈.", "Our list of phases has no other structure of this formula, so none was compared.", "r²SCAN+rVV10 puts Cu's and Ag's filled d levels too high, so such a compound's gap is typically 0.6 to 1.1 eV too narrow, and can close."], "caution": "Some of these results are doubtful; see the notes after them.", "structure": {"cell": {"a": 7.574, "b": 7.357, "c": 7.813, "alpha": 80.87, "beta": 83.92, "gamma": 65.53}, "sites": [["Ag", "2i", 0.0693, 0.4032, 0.3428], ["C", "2i", 0.1867, 0.7992, 0.3857], ["C", "2i", 0.2102, 0.9771, 0.0893], ["C", "2i", 0.2555, 0.4715, 0.9644], ["C", "2i", 0.4505, 0.8555, 0.3256], ["N", "2i", 0.1803, 0.549, 0.8321], ["N", "2i", 0.2805, 0.8819, 0.2602], ["N", "2i", 0.3077, 0.7244, 0.5165], ["N", "2i", 0.471, 0.7597, 0.4823], ["H", "2i", 0.0683, 0.1005, 0.1019], ["H", "2i", 0.2024, 0.8659, 0.0169], ["H", "2i", 0.2807, 0.6555, 0.6354], ["H", "2i", 0.3118, 1.0373, 0.0235], ["H", "2i", 0.4468, 0.0903, 0.7445], ["S", "2i", 0.0369, 0.199, 0.626], ["S", "2i", 0.3646, 0.3664, 0.1462]], "relaxed_in": "r²SCAN+rVV10", "before_relaxation": {"source": "a measured one from the Crystallography Open Database", "space_group": "P-1", "cell": {"a": 7.484, "b": 7.542, "c": 8.426, "alpha": 79.98, "beta": 84.33, "gamma": 64.51}, "sites": [["Ag", "2i", 0.0656, 0.4306, 0.3185], ["C", "2i", 0.1839, 0.784, 0.4171], ["C", "2i", 0.1939, 0.9444, 0.1328], ["C", "2i", 0.2659, 0.4531, 0.9633], ["C", "2i", 0.4452, 0.841, 0.3495], ["N", "2i", 0.1976, 0.5245, 0.839], ["N", "2i", 0.2724, 0.8598, 0.2934], ["N", "2i", 0.3089, 0.7218, 0.5367], ["N", "2i", 0.4737, 0.7569, 0.496], ["H", "2i", 0.0733, 0.0619, 0.1392], ["H", "2i", 0.1677, 0.8493, 0.0884], ["H", "2i", 0.284, 0.668, 0.63], ["H", "2i", 0.2889, 0.9779, 0.0648], ["H", "2i", 0.4671, 0.1156, 0.712], ["S", "2i", 0.0423, 0.2181, 0.5844], ["S", "2i", 0.3687, 0.3515, 0.1398]]}}, "values": {"formation_energy_eV_per_atom": 0.013, "energy_above_hull_meV_per_atom": 205, "cohesive_energy_eV_per_atom": 4.43, "band_gap_eV": 3.29, "gap_is_direct": false, "least_direct_gap_eV": 3.3, "density_g_per_cm3": 2.39, "volume_Å3_per_atom": 12.21, "magnetic_order": "none", "covalent_groups_of_non_metals_per_formula_unit": {"C3H5N3S": 1, "CNS": 1}, "dimensions_of_bonding": 1, "is_polar": false, "nearest_neighbours_Å": {"N–H": 1.03, "C–H": 1.08, "C–N": 1.18, "C–S": 1.63, "Ag–N": 2.33}, "neighbours": {"Ag": "1 N at 2.33 Å, 3 S (2 at 2.52 and 1 at 2.74 Å) and 1 Ag at 2.91 Å [AgNS₃, with angles of 96 to 130°]", "C1": "2 N at 1.34 and 1.36 Å (104° apart) and 1 S at 1.70 Å", "C2": "3 H at 1.09 Å and 1 N at 1.45 Å", "C3": "1 N at 1.18 Å and 1 S at 1.63 Å (N–C–S 178°)", "C4": "1 H at 1.08 Å and 2 N at 1.30 and 1.36 Å (N–C–N 112°)", "N1": "1 C at 1.18 Å and 1 Ag at 2.33 Å (C–N–Ag 146°)", "N2": "3 C (2 at 1.36 and 1 at 1.45 Å)", "N3": "1 H at 1.03 Å, 1 C at 1.34 Å and 1 N at 1.36 Å (C–N–N 113°)", "N4": "1 C at 1.30 Å and 1 N at 1.36 Å (C–N–N 104°)", "H1, H2, H4 and H5": "1 C at 1.08 to 1.09 Å", "H3": "1 N at 1.03 Å, facing 1 N at 1.85 Å (N–H···N 168°)", "S1": "1 C at 1.70 Å and 2 Ag at 2.52 and 2.74 Å", "S2": "1 C at 1.63 Å and 1 Ag at 2.52 Å (C–S–Ag 98°)"}, "lowest_mixture_of_other_formulas": [{"formula": "C3H6N6", "space_group": "P2_1/c", "share_of_atoms": 0.573, "formation_energy_eV_per_atom": -0.23}, {"formula": "(NH4)2S5", "space_group": "P2_1/c", "share_of_atoms": 0.156, "formation_energy_eV_per_atom": -0.3, "structure_is_from": "the Materials Project"}, {"formula": "C", "share_of_atoms": 0.135}, {"formula": "AgS2", "space_group": "Pa-3", "share_of_atoms": 0.083, "formation_energy_eV_per_atom": -0.093, "structure_is_by_analogy": true}, {"formula": "Ag2S", "space_group": "P2_1/c", "share_of_atoms": 0.052, "formation_energy_eV_per_atom": -0.107, "structure_is_from": "the Materials Project"}], "energy_above_that_mixture_meV_per_atom": 205}, "measured": ["Measured at an unlisted temperature: a = 7.484 Å, b = 7.542 Å, c = 8.426 Å, α = 79.98°, β = 84.33° and γ = 64.51° (Kodcharat et al., Acta Crystallographica E, 2013; COD 2237858). The relaxed volume is 7.5% smaller. In the measured cell, the relaxed fractional coordinates put the farthest atom 0.65 Å from its measured place. One C atom's nearest N in the measured crystal lies at 1.15 Å, and in the relaxed one those two lie 1.18 Å apart. Either the calculation or the measurement may be at fault, since published coordinates are often much less sure than the cell.", "Measured: volume 13.21 Å³/atom (293 K, diffraction)."], "notes_on_the_results": {"notes": ["DFT reaches this structure both by itself and after a learned potential has taken the relaxation's first steps. No distortion of lower symmetry was looked for, except any that an order of spins or orbitals brings, so the crystal may be unstable against one.", "The crystal's relaxation moved far from the starting structure.", "Its volume ends 8% smaller and its cell's c ends 7% shorter than in the measured structure from which it began. The calculation leaves out thermal and zero-point expansion.", "Through its 1 N and 3 S, Ag shares an edge with 1 Ag. That count leaves out C.", "The strongest bonds, judged by their lengths, form chains, and the shortest contact between those is H–H at 2.24 Å. Between atoms other than H it is N–S at 3.13 Å.", "No moments survive from a start with parallel spins.", "The band gap is indirect, from a point near k = (0.48, 0.56, 0.2) to a point near k = (0.52, 0.25, −0.37). At their nearest, the two edges' k-points lie 0.21 Å⁻¹ apart. The least direct gap lies at a point near k = (0.53, 0.41, −0.24). Here k is in the reciprocal axes of the conventional cell."]}, "run_times": {"relaxation_and_ground_state": ["The learned potential PET-MAD, first guess at the structure, which DFT may not use (32 atoms): 16 s on 4 vCPUs (Intel Xeon).", "r²SCAN+rVV10 single point, 2 runs (32 atoms, 3×3×3 k-mesh, spin-polarised): 9 s each on 16 vCPUs (AMD EPYC).", "r²SCAN+rVV10 relaxation, 5 runs (32 atoms): from 6 s (3×3×3 k-mesh, 2 steps) to 41 s (3×3×3 k-mesh, 17 steps) on 16 vCPUs (AMD EPYC), summing to 96 s.", "r²SCAN+rVV10 single point with band energies, 3 runs (32 atoms, 3×3×3 k-mesh): from 15 s (bands at 71 k-points) to 19 s (bands at 126 k-points) on 16 vCPUs (AMD EPYC), summing to 49 s.", "Together these used 45 vCPU-minutes."]}}